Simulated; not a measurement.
{"title": "Selective deposition: binding and first reactions of Hf(MeCp)₂Me₂ [dimethylbis(methylcyclopentadienyl)hafnium] on AlN(0001), with NH₂ on three in four of the top Al atoms and NH₃ on the rest", "notation": "A star marks what is bound to the surface. MeCp is methylcyclopentadienyl and Me is methyl.", "series": [{"series": "Selective deposition: Hf(MeCp)₂Me₂ [dimethylbis(methylcyclopentadienyl)hafnium] on each surface", "what_changes": "the surface"}, {"series": "Selective deposition: each precursor on AlN(0001), with NH₂ on three in four of the top Al atoms and NH₃ on the rest", "what_changes": "the precursor"}], "method": {"slab": "The slab was cut from the bulk crystal, with 4 bilayers, and H on three in four of the back's N atoms, which fills its bands. The lowest 2 bilayers and those H are held. The best arrangements from annealing with the learned potential PET-MAD-S were at most 0.01 eV lower in DFT. For this record DFT relaxed all but the 57 held atoms of the slab's 144 (Al₄₈N₆₀H₃₆), in a periodic cell of 10.75 by 10.75 Å at 120° (1.00 nm²) that is 35 Å high.", "dft": "Plane-wave PAW DFT, with a cutoff of 510 eV (around which the plane waves fade out), the Γ point alone, Gaussian smearing of 0.01 eV and a dipole correction. Each gas is one molecule in a box, at the same cutoff. Structures were converged on r²SCAN+rVV10's own forces, to 0.03 eV/Å unless a doubt says otherwise, by our optimiser, in which a learned potential only chooses the next point. Each energy is then a single point with a search for lower electronic states, magnetic ones included. The values in HSE06-D3(BJ), optB88-vdW, rev-vdW-DF2 and ωB97M-V are such single points on r²SCAN+rVV10's structures, and not those methods' own minima or saddles. ωB97M-V was run only where r²SCAN+rVV10 gives the slab a gap of over 1.2 eV in all the states concerned.", "search_for_poses": "Poses of the whole molecule were proposed by the learned potential PET-MAD-S 1.6.0 and another learned potential, from 240 starts and by brief heating. DFT relaxed 7 of the lowest. The bound state is the lowest that stayed whole, of those and of the reactions' own starts, and a lower one may exist.", "search_for_reactions": "The sorts of reaction were chosen by rule, from the molecule's groups and the face's sites. Each was searched with the potential PET-MAD (PET-MAD-S 1.6, learned from r²SCAN without spin), with D3(BJ) added, from many docked starts at a few sites of each kind and from the lowest poses, by climbing from half-made bonds and by driving them. A second search with a learned potential proposed further paths. DFT followed the likeliest paths of the likeliest sorts, going by their tops and by how firmly their products are held. A product is its own path's, and a lower one may lie at another site. A saddle has a negative curvature in DFT, and was followed down on both sides. No barrier was searched for between the gas, the bound state and a path's own start. A lower path, or another reaction altogether, may exist.", "warnings": "The optimiser's points go through the program's interface for dynamics, which can warn of a trajectory's energy whenever the search jumps to an unrelated structure. A real change of electronic state at a given structure shows against its single point, and is then listed as a doubt.", "states": "All of these are r²SCAN+rVV10's, unless a key names another method. An atom's number is its place in the cell, and a bonded neighbour is any atom within about 1.3 times the sum of the covalent radii, which at a saddle can be a mere contact. Energies count from the surface before the step, with any arriving gas far away. An imaginary wavenumber is from DFT's curvature along a direction that the optimiser's model gave, so its size is a lower limit. A slab's gap and edges are those of the whole thin slab at its k-points, surface states and underside included, so they aren't the material's own. Where a molecule has no bound empty level, its LUMO is a state of its box. The dipole is the whole cell's, and is positive where its positive end is on top. Lists of vibrations hold the other atoms still, and so can give a smaller imaginary one. Positions are those of the molecule and the atoms that hold it, with the vacuum along +z."}, "known_errors": ["This method's transition states missed our check against measurements: r²SCAN+rVV10 put 18 of 19, mostly of small molecules on silicon and metals, lower against the gas than experiments do, and was off by 0.38 eV on average (76% of their mean size, or 3.7 decades in a rate at 250 °C), and rev-vdW-DF2 by 0.30 eV (59%). A second check judged r²SCAN+rVV10's mean errors by pass marks that we fixed beforehand. Its measurements are mostly of small molecules, and its desorptions mostly of weakly bound ones, near 200 K. The 55 free-energy barriers to desorption from metals were 22% off, mostly too high, which passes, but is no better than guessing one value for all (rev-vdW-DF2 was 30% off, mostly too low, and misses). Without Au and Ag r²SCAN+rVV10's error is 32%, which would miss. The 31 on bare oxides and graphite were 18% off, which passes (rev-vdW-DF2 was 29% off, and misses). The 20 prefactors of desorption were 1.5 decades off, mostly too high, which only just passes, but is no better than guessing one value for all. The 16 free-energy barriers to a first reaction on metals were 26% off, mostly too low, which misses (rev-vdW-DF2 was 26% off, mostly too low, and misses). The 14 free-energy barriers to a layer's decomposition on metals were 51% off, mostly too high, which misses, and is no better than guessing one value for all (rev-vdW-DF2 was 50% off, and misses). The worst was four times too high, in a perfect layer that left its fragments no free site, and 3 more layers gave no value. The 10 chances that a precursor reacts at a collision were 4.2 decades off, too high in 8, which misses, and is no better than guessing one value for all (rev-vdW-DF2 was 4.0 decades off, too high in 8, and misses). About half of those references are our estimates from the dose that saturates a face, whereas the calculation is for its best site. The 12 chances that H₂ or CH₄ reacts at a collision with a metal were 1.6 decades off, too high in 12, which passes (rev-vdW-DF2 was 1.0 decades off, too high in 10, and passes). The 43 full layers' densities were 27% off, which misses. On metals the outcome was right for 42 of 43 molecules that react on heating, and 18 of 27 that leave whole, which misses. Another 5 of its slowest cases hadn't ended. No rate was checked for a precursor of Mo, Ru or Hf, on a native oxide, or for any precursor on a layer.", "In r²SCAN+rVV10, 39 bound states moved by 0.02 eV on average (1% of the binding), and by 0.2 eV at most. The tops of 34 fastest reactions moved by 0.11 eV (11% of the barrier): four were lower by 0.1 to 0.5 eV, and three were higher, the worst by 0.8 and 1.2 eV. Once a slower reaction's top fell by 0.5 eV, which made it the fastest. Both searches share their potentials and their rules for sites, so they can miss the same path.", "Outside the rates, energies are electronic ones, extrapolated to no smearing, with no zero-point, thermal or entropy terms and no spin–orbit coupling. They hold for this slab and coverage, and the slab's size wasn't varied for this case.", "The face is one ideal slab, without steps, defects or impurities other than any that its description names, and it carries one such molecule in each cell.", "These are calculated steps on ideal slabs, and no forecast of whether or where a film grows, even where the methods agree. A rule that we built on such steps called 22 of 50 published cases of selective deposition rightly (44%), where always saying “no selectivity” gets 25."], "doubts": ["Some of these results are doubtful; see the notes after them."], "binding": {"value": {"quantity": "adsorption energy, which is negative where it binds. With its sign turned it's the barrier to desorption, if none lies in the way of adsorption", "eV": {"r²SCAN+rVV10": -0.74, "HSE06-D3(BJ)": -0.8, "optB88-vdW": -0.94, "rev-vdW-DF2": -0.65, "ωB97M-V": -0.83}, "agreement": "The slab's 5 methods with dispersion agree on the sign, and span 0.29 eV, or 39% of r²SCAN+rVV10's value."}, "relaxed_poses_above_the_lowest_in_r²SCAN+rVV10_eV": "0.00, 0.00, 0.02, 0.05, 0.05, 3.03 (it reacted), 3.31 (it reacted). These are the relaxations' own energies, before any search for a lower magnetic state.", "held_by": "no bond or hydrogen bond, going by distances", "shortest_distances_Å": {"its H to the face's H": 2.07}, "states": {"the surface alone": {"bonded_neighbours_Å": {"H107": "N106 1.04", "H120": "N119 1.01"}, "bader_charges_e": {"H107": 0.47, "H120": 0.36}, "gap_eV": {"r²SCAN+rVV10": 2.89, "HSE06-D3(BJ)": 3.47}, "band_edges_from_the_vacuum_eV": {"r²SCAN+rVV10": {"highest_filled": -5.23, "lowest_empty": -2.34}, "HSE06-D3(BJ)": {"highest_filled": -5.87, "lowest_empty": -2.4}}, "dipole_e_Å": -0.85}, "the free molecule": {"bonded_neighbours_Å": {"Hf145": "12 C at 2.24 to 2.56", "H175": "C172 1.10"}, "bader_charges_e": {"Hf145": 2.17, "H175": -0.04}, "homo_lumo_gap_eV": {"r²SCAN+rVV10": 4.4, "HSE06-D3(BJ)": 5.24}}, "the bound molecule": {"bonded_neighbours_Å": {"H107": "N106 1.04", "H120": "N119 1.01", "Hf145": "12 C at 2.24 to 2.58", "H175": "C172 1.09"}, "bader_charges_e": {"H107": 0.47, "H120": 0.37, "Hf145": 2.17, "H175": -0.02, "sum over the atoms from the gas": 0.0}, "gap_eV": {"r²SCAN+rVV10": 2.81, "HSE06-D3(BJ)": 3.38}, "dipole_e_Å": -0.64}}, "vibrations": {"method": "r²SCAN+rVV10, harmonic, with imaginary wavenumbers written as negative", "moving_atoms": "C14H20Hf", "zero_point_energy_less_the_reactants_eV": 0.01, "wavenumbers_per_cm": [3237, 3233, 3224, 3219, 3213, 3209, 3203, 3200, 3108, 3101, 3077, 3072, 3071, 3067, 3062, 3052, 3014, 3008, 2980, 2978, 1524, 1520, 1496, 1491, 1477, 1474, 1445, 1437, 1436, 1434, 1429, 1426, 1420, 1410, 1398, 1396, 1381, 1377, 1268, 1260, 1258, 1254, 1158, 1153, 1091, 1082, 1067, 1065, 1053, 1047, 1043, 1041, 988, 985, 950, 948, 907, 896, 873, 872, 869, 852, 818, 810, 803, 793, 677, 652, 644, 641, 635, 627, 626, 618, 520, 488, 482, 450, 353, 349, 333, 330, 306, 290, 289, 282, 259, 242, 238, 196, 187, 166, 161, 150, 139, 125, 93, 62, 36, 34, 31, 26, 18, 15, 8]}, "positions_Å": "N106 -0.94 4.75 16.89; H107 -0.88 5.75 17.17; N119 1.97 6.37 16.91; H120 1.17 6.47 17.52; Hf145 -1.08 5.05 21.49; C146 -1.47 7.19 22.71; C147 -1.41 7.60 21.36; C148 -0.45 8.57 20.76; C149 -2.52 7.01 20.70; C150 -3.27 6.28 21.65; C151 -2.62 6.38 22.89; H152 -0.77 7.48 23.48; H153 -0.84 9.59 20.85; H154 -0.28 8.37 19.70; H155 0.52 8.55 21.27; H156 -2.74 7.09 19.65; H157 -4.16 5.71 21.44; H158 -2.95 5.94 23.82; C159 -0.90 2.78 22.60; C160 0.26 2.88 21.81; C161 0.64 1.98 20.67; C162 1.03 3.95 22.32; C163 0.35 4.50 23.43; C164 -0.86 3.78 23.60; H165 -1.70 2.07 22.45; H166 1.38 1.25 20.99; H167 1.06 2.54 19.83; H168 -0.23 1.43 20.30; H169 1.98 4.29 21.93; H170 0.69 5.33 24.04; H171 -1.60 3.94 24.37; C172 0.43 5.65 19.95; H173 0.91 4.77 19.51; H174 1.23 6.29 20.32; H175 -0.08 6.20 19.16; C176 -2.37 3.81 20.14; H177 -1.76 3.04 19.64; H178 -3.18 3.28 20.65; H179 -2.83 4.43 19.36"}, "reactions": [{"sort": "exchange of its Me with the face's N–H", "equation": "N–H* + Hf(MeCp)₂Me₂ → N–Hf(MeCp)₂Me* + CH₄", "reacting_bonds": {"where_the_path's_search_began": "at an NH₃ bonded to one Al, with that group's own hydrogen, from a start that also touches an NH₂ bonded to one Al", "bonds_to_form": ["H109–C172", "Hf145–N106"], "bonds_to_break": ["N106–H109", "Hf145–C172"], "pairs_that_the_search_drew_together": ["Hf145–N116"]}, "outcome": "One saddle was found on the path. The product has a lower form, which DFT relaxed from another start, and the way to it wasn't calculated.", "doubts": ["Some of these results are doubtful; see the notes after them."], "values": [{"quantity": "barrier, from the bound molecule to the highest saddle", "eV": {"r²SCAN+rVV10": 2.15, "HSE06-D3(BJ)": 2.23, "optB88-vdW": 2.14, "rev-vdW-DF2": 2.09, "ωB97M-V": 2.32}, "agreement": "The slab's 5 methods with dispersion span 0.23 eV, or 11% of r²SCAN+rVV10's value."}, {"quantity": "energy of the highest saddle, from the reactants apart", "eV": {"r²SCAN+rVV10": 1.41, "HSE06-D3(BJ)": 1.43, "optB88-vdW": 1.2, "rev-vdW-DF2": 1.44, "ωB97M-V": 1.49}, "agreement": "The slab's 5 methods with dispersion agree on the sign, and span 0.29 eV, or 21% of r²SCAN+rVV10's value."}, {"quantity": "reaction energy with all the products on the surface, from the reactants apart", "eV": {"r²SCAN+rVV10": -0.14, "HSE06-D3(BJ)": -0.25, "optB88-vdW": -0.44, "rev-vdW-DF2": -0.06, "ωB97M-V": -0.34}, "agreement": "The slab's 5 methods with dispersion agree on the sign, and span 0.38 eV, or 271% of r²SCAN+rVV10's value."}, {"quantity": "reaction energy with the by-product in the gas, from the reactants apart", "eV": {"r²SCAN+rVV10": 0.1, "HSE06-D3(BJ)": -0.02, "optB88-vdW": -0.12, "rev-vdW-DF2": 0.17, "ωB97M-V": -0.08}, "agreement": "The slab's 5 methods with dispersion disagree on the sign, and span 0.29 eV, about a value near zero."}, {"quantity": "the same, with the product in its settled form", "eV": {"r²SCAN+rVV10": -0.48, "HSE06-D3(BJ)": -0.64, "optB88-vdW": -0.65, "rev-vdW-DF2": -0.26, "ωB97M-V": -0.66}, "agreement": "The slab's 5 methods with dispersion agree on the sign, and span 0.40 eV, or 83% of r²SCAN+rVV10's value."}, {"quantity": "desorption energy of the by-product, which includes the surface's relaxation afterwards, with no barrier searched for", "eV": {"r²SCAN+rVV10": 0.24, "HSE06-D3(BJ)": 0.24, "optB88-vdW": 0.32, "rev-vdW-DF2": 0.23, "ωB97M-V": 0.27}, "agreement": "The slab's 5 methods with dispersion agree on the sign, and span 0.09 eV, or 38% of r²SCAN+rVV10's value."}], "notes": ["Where two minima follow each other on the path, the saddle between them wasn't located. They can differ in conformation or in bonding."], "states": [{"state": "the path's start", "is": "a minimum", "energy_eV": -0.74, "lengths_Å": {"H109–C172": 3.1, "Hf145–N106": 4.61, "N106–H109": 1.02, "Hf145–C172": 2.24, "Hf145–N116": 5.61}, "bonded_neighbours_Å": {"N106": "H109 1.02, H108 1.03, H107 1.04, Al85 1.93", "H109": "N106 1.02", "N116": "H118 1.01, H117 1.01, Al88 1.85", "Hf145": "12 C at 2.24 to 2.58", "C172": "H175 1.09, H174 1.10, H173 1.10, Hf145 2.24"}, "bader_charges_e": {"N106": -1.43, "H109": 0.43, "N116": -1.51, "Hf145": 2.17, "C172": -0.47, "sum over the atoms from the gas": 0.0}, "gap_eV": {"r²SCAN+rVV10": 2.81, "HSE06-D3(BJ)": 3.38}, "dipole_e_Å": -0.64}, {"state": "the saddle", "is": "a saddle", "energy_eV": 1.41, "lengths_Å": {"H109–C172": 1.23, "Hf145–N106": 4.01, "N106–H109": 1.66, "Hf145–C172": 2.42, "Hf145–N116": 4.91}, "angles_deg": {"N106–H109–C172": 143, "Hf145–C172–H109": 81, "H109–N106–Hf145": 21, "C172–Hf145–N106": 42}, "imaginary_wavenumber_per_cm": 639, "bonded_neighbours_Å": {"N106": "H108 1.03, H107 1.03, Al85 1.92", "H109": "C172 1.23", "N116": "H117 1.01, H118 1.02, Al88 1.86", "Hf145": "H174 2.10, 12 C at 2.21 to 2.58", "C172": "H173 1.09, H175 1.09, H174 1.12, H109 1.23, Hf145 2.42"}, "bader_charges_e": {"N106": -1.52, "H109": 0.29, "N116": -1.53, "Hf145": 2.15, "C172": -0.4}, "gap_eV": {"r²SCAN+rVV10": 1.79, "HSE06-D3(BJ)": 2.72}, "dipole_e_Å": 0.2, "other_bonds_since_the_reactants": "Hf145–H174 formed"}, {"state": "intermediate 1", "is": "a minimum", "energy_eV": 1.35, "lengths_Å": {"H109–C172": 1.13, "Hf145–N106": 4.1, "N106–H109": 2.17, "Hf145–C172": 2.51, "Hf145–N116": 4.84}, "other_bonds_since_the_reactants": "H109–Hf145 and Hf145–H174 formed"}, {"state": "the path's end", "is": "a minimum", "energy_eV": -0.14, "lengths_Å": {"H109–C172": 1.09, "Hf145–N106": 2.37, "N106–H109": 6.22, "Hf145–C172": 6.13, "Hf145–N116": 4.17}, "bonded_neighbours_Å": {"N106": "H108 1.04, H107 1.05, Al85 2.16, Hf145 2.37", "H109": "C172 1.09", "N116": "H117 1.01, H118 1.01, Al88 1.83", "Hf145": "11 C at 2.24 to 2.60, N106 2.37", "C172": "H173 1.09, H174 1.09, H109 1.09, H175 1.09"}, "bader_charges_e": {"N106": -1.58, "H109": 0.0, "N116": -1.52, "Hf145": 2.21, "C172": 0.0}, "gap_eV": {"r²SCAN+rVV10": 2.76, "HSE06-D3(BJ)": 3.34}, "dipole_e_Å": -0.51}, {"state": "the surface after the step", "is": "a minimum", "lengths_Å": {"Hf145–N106": 2.37, "Hf145–N116": 4.17}, "bonded_neighbours_Å": {"N106": "H108 1.04, H107 1.05, Al85 2.16, Hf145 2.37", "N116": "H117 1.01, H118 1.01, Al88 1.83", "Hf145": "11 C at 2.24 to 2.61, N106 2.37"}, "bader_charges_e": {"N106": -1.58, "N116": -1.52, "Hf145": 2.22}, "gap_eV": {"r²SCAN+rVV10": 2.77, "HSE06-D3(BJ)": 3.34}, "band_edges_from_the_vacuum_eV": {"r²SCAN+rVV10": {"highest_filled": -4.47, "lowest_empty": -1.7}, "HSE06-D3(BJ)": {"highest_filled": -5.1, "lowest_empty": -1.75}}, "dipole_e_Å": -0.5}, {"state": "the leaving gas", "is": "a molecule of CH₄", "lengths_Å": {"H109–C172": 1.09}, "bonded_neighbours_Å": {"H109": "C172 1.09", "C172": "H174 1.09, H173 1.09, H175 1.09, H109 1.09"}, "bader_charges_e": {"H109": -0.01, "C172": 0.02}, "homo_lumo_gap_eV": {"r²SCAN+rVV10": 9.74, "HSE06-D3(BJ)": 10.18}}, {"state": "the settled product", "bonded_neighbours_Å": {"N106": "H107 1.03, H108 1.03, Al85 1.92, Hf145 2.27", "N116": "H117 1.02, H118 1.02, Al88 1.93, Hf145 2.40", "Hf145": "N106 2.27, N142 2.36, N116 2.40, C176 2.29, C159 2.55, C150 2.56, C149 2.58, C151 2.60, C147 2.63, C146 2.64"}, "bader_charges_e": {"N106": -1.58, "N116": -1.49, "Hf145": 2.38}, "gap_eV": {"r²SCAN+rVV10": 1.74, "HSE06-D3(BJ)": 2.08}, "dipole_e_Å": -1.28}], "vibrations_at_its_top": {"method": "r²SCAN+rVV10, harmonic, with imaginary wavenumbers written as negative", "moving_atoms": "C14H23HfN", "zero_point_energy_less_the_reactants_eV": -0.05, "wavenumbers_per_cm": [3295, 3238, 3228, 3219, 3212, 3210, 3200, 3199, 3184, 3174, 3147, 3123, 3107, 3096, 3082, 3074, 3070, 3067, 3006, 3004, 2999, 2801, 1843, 1585, 1540, 1520, 1518, 1501, 1491, 1483, 1482, 1479, 1454, 1432, 1431, 1426, 1424, 1422, 1408, 1404, 1376, 1371, 1360, 1265, 1261, 1254, 1250, 1221, 1172, 1095, 1092, 1084, 1073, 1071, 1050, 1046, 1044, 1044, 996, 992, 988, 952, 950, 928, 919, 877, 872, 868, 867, 846, 830, 828, 818, 809, 725, 649, 648, 647, 632, 630, 622, 621, 567, 563, 504, 485, 420, 389, 360, 348, 338, 335, 333, 326, 309, 304, 297, 282, 273, 248, 242, 220, 204, 199, 190, 181, 165, 130, 94, 62, 48, 45, 34, 23, 21, 14, -630]}, "positions_Å": {"the saddle": "Al85 -0.89 4.65 15.10; Al88 1.79 3.12 15.08; N106 -0.98 4.69 17.02; H107 -1.04 5.71 17.16; H108 -1.93 4.34 17.19; H109 -0.43 4.66 18.59; N116 1.76 3.22 16.94; H117 1.80 2.32 17.40; H118 0.87 3.65 17.19; Hf145 -0.96 3.95 20.96; C146 -1.47 5.83 22.48; C147 -1.87 6.35 21.22; C148 -1.36 7.59 20.56; C149 -2.93 5.54 20.75; C150 -3.23 4.58 21.74; C151 -2.33 4.75 22.81; H152 -0.68 6.24 23.10; H153 -1.96 8.44 20.87; H154 -1.41 7.52 19.47; H155 -0.32 7.80 20.83; H156 -3.41 5.65 19.78; H157 -4.00 3.82 21.67; H158 -2.31 4.17 23.72; C159 -0.36 2.05 22.45; C160 0.13 1.63 21.18; C161 -0.23 0.39 20.45; C162 1.13 2.56 20.80; C163 1.31 3.49 21.85; C164 0.40 3.18 22.88; H165 -1.14 1.56 23.01; H166 0.43 -0.43 20.76; H167 -0.11 0.51 19.37; H168 -1.25 0.08 20.65; H169 1.67 2.53 19.86; H170 2.02 4.31 21.86; H171 0.28 3.71 23.81; C172 0.36 5.20 19.37; H173 1.32 4.80 19.07; H174 0.45 5.42 20.46; H175 0.24 6.20 18.95; C176 -2.33 2.58 19.89; H177 -1.77 1.99 19.15; H178 -2.82 1.87 20.56; H179 -3.11 3.14 19.37", "the surface after the step": "Al85 -0.88 4.66 15.19; Al88 1.78 3.10 15.02; N106 -0.96 4.81 17.34; H107 -1.00 5.86 17.30; H108 -1.96 4.51 17.34; N116 1.75 3.16 16.85; H117 1.80 2.29 17.35; H118 0.93 3.65 17.19; Hf145 -0.84 4.75 19.71; C146 -1.99 5.79 21.73; C147 -1.74 6.86 20.83; C148 -0.96 8.12 21.05; C149 -2.54 6.63 19.69; C150 -3.26 5.43 19.86; C151 -2.92 4.92 21.13; H152 -1.56 5.67 22.71; H153 -1.58 8.86 21.55; H154 -0.63 8.54 20.10; H155 -0.07 7.97 21.67; H156 -2.58 7.30 18.85; H157 -3.95 4.99 19.16; H158 -3.30 4.00 21.57; C159 0.70 3.99 21.61; C160 1.23 3.35 20.46; C161 1.42 1.88 20.29; C162 1.66 4.37 19.58; C163 1.42 5.63 20.19; C164 0.86 5.39 21.46; H165 0.27 3.49 22.46; H166 2.46 1.62 20.54; H167 1.25 1.55 19.27; H168 0.77 1.31 20.95; H169 2.12 4.17 18.63; H170 1.67 6.59 19.76; H171 0.60 6.13 22.19; C176 -1.62 2.67 19.93; H177 -1.01 1.94 19.39; H178 -1.66 2.33 20.97; H179 -2.65 2.61 19.54"}, "notes_on_the_results": {"doubts": ["Hf145–C172 parted between intermediate 1 and the path's end, where no saddle was located, so the saddles given are those of other parts of the step."]}}, {"sort": "exchange of its MeCp with the face's N–H", "equation": "N–H* + Hf(MeCp)₂Me₂ → N–Hf(MeCp)Me₂* + MeCpH", "reacting_bonds": {"where_the_path's_search_began": "at an NH₃ bonded to one Al, with the proton of a neighbour, an NH₂ bonded to one Al", "bonds_to_form": ["H141–C146", "Hf145–N129"], "bonds_to_break": ["N139–H141"], "pairs_that_the_search_drew_together": ["H131–N139"], "bonds_free_to_break_or_stay": ["Hf145–C146", "Hf145–C147", "Hf145–C149", "Hf145–C150", "Hf145–C151", "N129–H131"]}, "outcome": "One saddle was found on the path. Another proposed path has a saddle 0.17 eV lower in r²SCAN+rVV10, but was passed over, as its product was poorer or its other stages higher or not found.", "doubts": ["Some of these results are doubtful; see the notes after them."], "values": [{"quantity": "barrier, from the bound molecule to the highest saddle", "eV": {"r²SCAN+rVV10": 2.62, "HSE06-D3(BJ)": 2.59, "optB88-vdW": 2.52, "rev-vdW-DF2": 2.63}, "agreement": "The slab's 4 methods with dispersion span 0.11 eV, or 4% of r²SCAN+rVV10's value."}, {"quantity": "energy of the highest saddle, from the reactants apart", "eV": {"r²SCAN+rVV10": 1.88, "HSE06-D3(BJ)": 1.78, "optB88-vdW": 1.58, "rev-vdW-DF2": 1.98}, "agreement": "The slab's 4 methods with dispersion agree on the sign, and span 0.40 eV, or 21% of r²SCAN+rVV10's value."}, {"quantity": "reaction energy with all the products on the surface, from the reactants apart", "eV": {"r²SCAN+rVV10": -0.36, "HSE06-D3(BJ)": -0.58, "optB88-vdW": -0.63, "rev-vdW-DF2": -0.16}, "agreement": "The slab's 4 methods with dispersion agree on the sign, and span 0.47 eV, or 131% of r²SCAN+rVV10's value."}, {"quantity": "reaction energy with the by-product in the gas, from the reactants apart", "eV": {"r²SCAN+rVV10": 0.14, "HSE06-D3(BJ)": -0.05, "optB88-vdW": 0.03, "rev-vdW-DF2": 0.28}, "agreement": "The slab's 4 methods with dispersion disagree on the sign, and span 0.33 eV, or 236% of r²SCAN+rVV10's value."}, {"quantity": "desorption energy of the by-product, which includes the surface's relaxation afterwards, with no barrier searched for", "eV": {"r²SCAN+rVV10": 0.5, "HSE06-D3(BJ)": 0.53, "optB88-vdW": 0.66, "rev-vdW-DF2": 0.45}, "agreement": "The slab's 4 methods with dispersion agree on the sign, and span 0.21 eV, or 42% of r²SCAN+rVV10's value."}], "states": [{"state": "the saddle", "is": "a saddle", "energy_eV": 1.88, "lengths_Å": {"H141–C146": 1.46, "Hf145–N129": 2.2, "N139–H141": 1.32, "H131–N139": 1.02, "Hf145–C146": 4.15, "Hf145–C147": 5.14, "Hf145–C149": 5.5, "Hf145–C150": 5.83, "Hf145–C151": 5.1, "N129–H131": 2.21}, "angles_deg": {"N139–H141–C146": 161, "Hf145–C146–H141": 73, "C146–Hf145–N129": 92, "C147–Hf145–N129": 97, "C149–Hf145–N129": 96, "C150–Hf145–N129": 103, "C151–Hf145–N129": 93, "H131–N129–Hf145": 88}, "imaginary_wavenumber_per_cm": 1219, "bonded_neighbours_Å": {"N129": "H132 1.06, H130 1.06, Al92 2.01, Hf145 2.20", "H131": "N139 1.02", "N139": "H131 1.02, H140 1.03, H141 1.32, Al95 1.92", "H141": "N139 1.32", "Hf145": "C176 2.18, C172 2.21, C164 2.42, C159 2.46, C163 2.52, C160 2.60, C162 2.60, N129 2.20", "C146": "H152 1.09, C147 1.45, C151 1.45", "C147": "C149 1.38, C146 1.45, C148 1.49", "C149": "H156 1.08, C147 1.38, C150 1.43", "C150": "H157 1.08, C151 1.38, C149 1.43", "C151": "H158 1.08, C150 1.38, C146 1.45"}, "bader_charges_e": {"N129": -1.65, "H131": 0.37, "N139": -1.44, "H141": 0.36, "Hf145": 2.25, "C146": -0.21, "C147": -0.05, "C149": -0.08, "C150": -0.08, "C151": -0.11}, "gap_eV": {"r²SCAN+rVV10": 1.66, "HSE06-D3(BJ)": 2.01}, "dipole_e_Å": -1.14}, {"state": "the path's end", "is": "a minimum", "energy_eV": -0.36, "lengths_Å": {"H141–C146": 1.1, "Hf145–N129": 2.33, "N139–H141": 3.61, "H131–N139": 1.04, "Hf145–C146": 5.01, "Hf145–C147": 6.08, "Hf145–C149": 5.64, "Hf145–C150": 6.0, "Hf145–C151": 5.98, "N129–H131": 3.79}, "bonded_neighbours_Å": {"N129": "H132 1.02, H130 1.03, Al92 1.90, Hf145 2.33", "H131": "N139 1.04", "N139": "H140 1.02, H131 1.04, Al95 1.92, Hf145 2.36", "H141": "C146 1.10", "Hf145": "C176 2.30, C172 2.32, C164 2.53, C159 2.55, C163 2.56, C162 2.60, C160 2.61, N129 2.33, N139 2.36, N126 2.42", "C146": "H141 1.10, H152 1.10, C151 1.50, C147 1.50", "C147": "C149 1.35, C148 1.49, C146 1.50", "C149": "H156 1.08, C147 1.35, C150 1.46", "C150": "H157 1.08, C151 1.35, C149 1.46", "C151": "H158 1.08, C150 1.35, C146 1.50"}, "bader_charges_e": {"N129": -1.55, "H131": 0.41, "N139": -1.56, "H141": 0.01, "Hf145": 2.37, "C146": 0.01, "C147": -0.03, "C149": -0.03, "C150": -0.04, "C151": -0.07}, "gap_eV": {"r²SCAN+rVV10": 2.34, "HSE06-D3(BJ)": 2.71}, "dipole_e_Å": -1.19, "other_bonds_since_the_reactants": "N126–Hf145 and N139–Hf145 formed"}, {"state": "the surface after the step", "is": "a minimum", "lengths_Å": {"Hf145–N129": 2.34, "H131–N139": 1.04, "N129–H131": 3.79}, "bonded_neighbours_Å": {"N129": "H132 1.02, H130 1.03, Al92 1.91, Hf145 2.34", "H131": "N139 1.04", "N139": "H140 1.02, H131 1.04, Al95 1.92, Hf145 2.36", "Hf145": "C176 2.31, C172 2.32, C164 2.54, C163 2.55, C159 2.56, C162 2.58, C160 2.60, N129 2.34, N139 2.36, N126 2.42"}, "bader_charges_e": {"N129": -1.55, "H131": 0.41, "N139": -1.56, "Hf145": 2.37}, "gap_eV": {"r²SCAN+rVV10": 2.57, "HSE06-D3(BJ)": 3.02}, "band_edges_from_the_vacuum_eV": {"r²SCAN+rVV10": {"highest_filled": -5.59, "lowest_empty": -3.03}, "HSE06-D3(BJ)": {"highest_filled": -6.13, "lowest_empty": -3.1}}, "dipole_e_Å": -1.23, "other_bonds_since_the_reactants": "N126–Hf145 and N139–Hf145 formed"}], "notes_on_the_results": {"doubts": ["The path's start lies 1.33 eV above the reactants apart. No path up to it was converged, so a higher saddle may lie there.", "At the path's start Hf145–C146, Hf145–C147, Hf145–C149, Hf145–C150 and Hf145–C151 parted already. No saddle was located for that, and one may lie higher.", "Another proposed path, which might be lower, came to nothing in DFT. A self-consistent calculation didn't converge.", "In the saddle the molecule comes within 2.2 Å of its periodic image, so the values are those of a crowded layer."]}}], "rates": {"about": "Rates are by transition-state theory, from each named method's energies on r²SCAN+rVV10's structures, with a value for each temperature. The spread is the range of the methods' logarithms. rev-vdW-DF2 and optB88-vdW are close kin, so their agreement shows little. Gases are ideal, with their translation, rigid rotation, symmetry number and spin. Calculated vibrations are r²SCAN+rVV10's harmonic ones, of the whole molecule and of the surface's light atoms that it engages. A small imaginary one counts as real, and any under 50 cm⁻¹ is raised to that. Estimated vibrations come from a rule of ours, which turns a gas's rigid motions into soft vibrations and is fitted to calculated ones, so their prefactors are only typical ones. On 919 calculated states, most of them outside that fit, it misses the free energy's thermal part by 12% on average (about 13-fold in a rate at 280 °C), and by far more with bulky ligands, so it's shifted to match a like calculated state where there is one. Every site is taken to cover 0.2 nm², to match the calculated one, to ignore its neighbours and to trap each molecule that strikes it while it's empty. Desorption follows from that by detailed balance. “At once” marks a constant over kT/h, about 10¹³ s⁻¹, where this theory fails and no spread is given. A reaction's rate is how fast an unreacted site is converted for good, if that were its only reaction. A product can fall back until its by-product leaves, or until a further step uses it up, which is assumed to take a second. Only the time that a site spends unreacted is counted, so a rate can exceed that step's. The rate includes the wait for a molecule, so it can't exceed the collisions, and methods that all reach that limit may still differ on the barrier. Tunnelling, other conformers and a weakly bound molecule's free gliding are left out, so the spread isn't the whole error. These are single steps on an ideal face, and not rates of growth.", "celsius": [150, 250, 350, 450], "gas_pressure_Pa": 10, "log10_collisions_with_a_site_per_second": [4.1, 4.1, 4.0, 4.0], "the_whole_molecule": {"vibrations": "calculated", "entropy_of_adsorption_J_per_mol_K_at_250_C_and_1_bar": -183, "desorption": {"log10_prefactor_per_second_at_250_C": 17.4, "arrhenius_activation_energy_eV_at_250_C": {"r²SCAN+rVV10": 0.63, "rev-vdW-DF2": 0.55, "optB88-vdW": 0.83, "HSE06-D3(BJ)": 0.7, "ωB97M-V": 0.73}, "log10_rate_constant_per_second": {"r²SCAN+rVV10": [9.9, 11.3, 12.3, 13.0], "rev-vdW-DF2": [10.9, 12.2, 13.0, "at once"], "optB88-vdW": [7.5, 9.4, 10.7, 11.6], "HSE06-D3(BJ)": [9.1, 10.7, 11.8, 12.5], "ωB97M-V": [8.8, 10.4, 11.6, 12.3], "spread": [3.4, 2.8, 2.3, null]}}, "log10_share_of_sites_taken_if_it_did_not_react": {"r²SCAN+rVV10": [-5.7, -7.3, -8.3, -9.0], "rev-vdW-DF2": [-6.8, -8.1, -9.0, -9.6], "optB88-vdW": [-3.4, -5.3, -6.6, -7.6], "HSE06-D3(BJ)": [-5.0, -6.6, -7.7, -8.5], "ωB97M-V": [-4.6, -6.4, -7.5, -8.3], "spread": [3.4, 2.8, 2.4, 2.0]}}, "reactions": [{"equation": "N–H* + Hf(MeCp)₂Me₂ → N–Hf(MeCp)₂Me* + CH₄", "vibrations": "calculated", "over_its_transition_state_from_the_bound_molecule": {"log10_prefactor_per_second_at_250_C": 11.5, "arrhenius_activation_energy_eV_at_250_C": {"r²SCAN+rVV10": 2.08, "rev-vdW-DF2": 2.01, "optB88-vdW": 2.06, "HSE06-D3(BJ)": 2.16, "ωB97M-V": 2.25}, "log10_rate_constant_per_second": {"r²SCAN+rVV10": [-13.2, -8.5, -5.3, -3.0], "rev-vdW-DF2": [-12.5, -7.9, -4.8, -2.6], "optB88-vdW": [-13.1, -8.4, -5.2, -2.9], "HSE06-D3(BJ)": [-14.2, -9.3, -6.0, -3.5], "ωB97M-V": [-15.3, -10.2, -6.7, -4.2], "spread": [2.8, 2.3, 1.9, 1.6]}}, "log10_reverse_rate_constant_per_second": {"r²SCAN+rVV10": [-7.0, -3.7, -1.4, 0.2], "rev-vdW-DF2": [-6.3, -3.1, -0.9, 0.6], "optB88-vdW": [-8.0, -4.5, -2.1, -0.4], "HSE06-D3(BJ)": [-8.4, -4.8, -2.4, -0.6], "ωB97M-V": [-10.3, -6.3, -3.7, -1.7], "spread": [4.0, 3.2, 2.8, 2.3]}, "desorption_of_its_by_product": {"log10_prefactor_per_second_at_250_C": 13.0, "arrhenius_activation_energy_eV_at_250_C": {"r²SCAN+rVV10": 0.13, "rev-vdW-DF2": 0.12, "optB88-vdW": 0.22, "HSE06-D3(BJ)": 0.13, "ωB97M-V": 0.16}, "log10_rate_constant_per_second": {"r²SCAN+rVV10": [11.5, 11.8, 12.0, 12.1], "rev-vdW-DF2": [11.6, 11.9, 12.1, 12.2], "optB88-vdW": [10.4, 11.0, 11.3, 11.5], "HSE06-D3(BJ)": [11.5, 11.8, 12.0, 12.1], "ωB97M-V": [11.1, 11.5, 11.7, 11.9], "spread": [1.2, 0.9, 0.8, 0.7]}}, "log10_chance_that_a_colliding_molecule_reacts_before_it_leaves": {"r²SCAN+rVV10": [-23.1, -19.9, -17.6, -16.0], "rev-vdW-DF2": [-23.4, -20.1, -17.8, -16.1], "optB88-vdW": [-20.6, -17.8, -15.9, -14.5], "HSE06-D3(BJ)": [-23.3, -20.0, -17.7, -16.1], "ωB97M-V": [-24.0, -20.6, -18.2, -16.5], "spread": [3.4, 2.8, 2.3, 2.0]}, "log10_rate_per_site_per_second_if_it_were_the_only_reaction": {"r²SCAN+rVV10": [-19.0, -15.8, -13.6, -12.0], "rev-vdW-DF2": [-19.3, -16.0, -13.8, -12.1], "optB88-vdW": [-16.4, -13.7, -11.8, -10.5], "HSE06-D3(BJ)": [-19.2, -15.9, -13.7, -12.1], "ωB97M-V": [-19.9, -16.5, -14.2, -12.5], "spread": [3.5, 2.8, 2.4, 2.0]}}, {"equation": "N–H* + Hf(MeCp)₂Me₂ → N–Hf(MeCp)Me₂* + MeCpH", "vibrations": "calculated and estimated", "over_its_transition_state_from_the_bound_molecule": {"log10_prefactor_per_second_at_250_C": 11.5, "log10_rate_constant_per_second": {"r²SCAN+rVV10": [-18.8, -13.0, -9.1, -6.2], "rev-vdW-DF2": [-18.9, -13.1, -9.2, -6.3], "optB88-vdW": [-17.7, -12.1, -8.3, -5.6], "HSE06-D3(BJ)": [-18.4, -12.7, -8.8, -6.0], "spread": [1.2, 1.0, 0.9, 0.7]}}, "log10_rate_per_site_per_second_if_it_were_the_only_reaction": {"r²SCAN+rVV10": [-24.6, -20.3, -17.4, -15.2], "rev-vdW-DF2": [-25.7, -21.2, -18.1, -15.9], "optB88-vdW": [-21.0, -17.4, -15.0, -13.1], "HSE06-D3(BJ)": [-23.4, -19.3, -16.6, -14.5], "spread": [4.7, 3.8, 3.1, 2.8]}}]}, "notes_on_the_results": {"doubts": ["The slab is undoped, so the field of the crystal's spontaneous polarisation isn't screened by carriers. Its lowest empty level lies at its back, which narrows its gap and can take an adsorbate's electron."]}, "run_times": ["placing of the adsorbate's starts, by geometry alone: 11 s on 4 vCPUs (Intel Xeon).", "relaxations with a learned potential, and not DFT, 2 runs (179 atoms): 3 to 57 s each on one shared H100.", "anneals by molecular dynamics, and relaxations with a learned potential, and not DFT, 3 runs (165 to 179 atoms): 20 to 56 s each on one shared H100.", "search for poses with the learned potential PET-MAD-S 1.6.0 and D3 (179 atoms): 1,920 s on 16 vCPUs (Intel Xeon).", "r²SCAN+rVV10 relaxation, with the learned potential PET-MAD choosing the steps, 16 runs (144 to 179 atoms): 33 to 455 s each on 16 vCPUs (AMD EPYC, Intel Xeon).", "r²SCAN+rVV10 single point, with a search for lower electronic states, 17 runs (144 to 179 atoms): 37 to 384 s each on 16 vCPUs (AMD EPYC, Intel Xeon).", "r²SCAN+rVV10 relaxation of a molecule in the DFT code, with the learned potential PET-MAD choosing the steps (35 atoms): 35 s on 16 vCPUs (AMD EPYC).", "r²SCAN+rVV10 single point of a molecule in the DFT code, with a search for lower electronic states (35 atoms): 55 s on 16 vCPUs (AMD EPYC).", "search for the step's paths with the learned potential PET-MAD and D3(BJ), 2 runs (179 atoms): 7,663 to 7,974 s each on 32 vCPUs (AMD EPYC).", "first guesses at the step's saddles with the learned potential PET-MAD and D3(BJ), 2 runs (179 atoms): 671 to 809 s each on 16 vCPUs (Intel Xeon).", "searches for saddles and their ends with a learned potential, and not DFT, 6 runs (179 atoms): 51 to 592 s each on one shared H100.", "turning groups about their bonds, with no energies, 2 runs: 3 s each on 4 vCPUs (AMD EPYC, Intel Xeon).", "checks of the proposed structures with the learned potential PET-MAD and D3(BJ), 2 runs (179 atoms): 336 to 839 s each on 8 vCPUs (AMD EPYC, Intel Xeon).", "r²SCAN+rVV10 search for saddles and their ends in the DFT code, with the learned potential PET-MAD choosing the steps, 2 runs (179 atoms): 2,941 to 3,639 s each on 32 vCPUs (Intel Xeon).", "r²SCAN+rVV10 search for saddles and their ends in the DFT code, with the learned potential PET-MAD choosing the steps, 4 runs (179 atoms): 776 to 6,150 s each on 16 vCPUs (AMD EPYC, Intel Xeon).", "r²SCAN+rVV10 relaxation of a molecule in the DFT code, with the learned potential PET-MAD choosing the steps, 2 runs (5 to 14 atoms): 25 to 39 s each on 8 vCPUs (AMD EPYC, Intel Xeon).", "r²SCAN+rVV10 single point of a molecule in the DFT code, with a search for lower electronic states, 2 runs (5 to 14 atoms): 33 to 119 s each on 8 vCPUs (Intel Xeon).", "rev-vdW-DF2 single point of a molecule in the DFT code, with a search for lower electronic states (35 atoms): 36 s on 16 vCPUs (AMD EPYC).", "optB88-vdW single point of a molecule in the DFT code, with a search for lower electronic states (35 atoms): 30 s on 16 vCPUs (AMD EPYC).", "HSE06-D3(BJ) single point of a molecule in the DFT code, with a search for lower electronic states (35 atoms): 137 s on 16 vCPUs (Intel Xeon).", "rev-vdW-DF2 single point of a molecule in the DFT code, with a search for lower electronic states, 2 runs (5 to 14 atoms): 21 to 51 s each on 8 vCPUs (Intel Xeon).", "optB88-vdW single point of a molecule in the DFT code, with a search for lower electronic states, 2 runs (5 to 14 atoms): 25 to 27 s each on 8 vCPUs (Intel Xeon).", "HSE06-D3(BJ) single point of a molecule in the DFT code, with a search for lower electronic states, 2 runs (5 to 14 atoms): 14 to 35 s each on 8 vCPUs (AMD EPYC, Intel Xeon).", "rev-vdW-DF2 single point, with a search for lower electronic states, 3 runs (144 to 174 atoms): 32 to 117 s each on 16 vCPUs (AMD EPYC, Intel Xeon).", "optB88-vdW single point, with a search for lower electronic states, 3 runs (144 to 174 atoms): 30 to 90 s each on 16 vCPUs (AMD EPYC, Intel Xeon).", "HSE06-D3(BJ) single point, with a search for lower electronic states (144 atoms): 22 s on one H200.", "rev-vdW-DF2 single points on 4 structures in the DFT code, with a search for lower electronic states, 2 runs (179 atoms): 161 to 222 s each on 16 vCPUs (AMD EPYC).", "optB88-vdW single points on 4 structures in the DFT code, with a search for lower electronic states, 2 runs (179 atoms): 160 to 187 s each on 16 vCPUs (AMD EPYC).", "HSE06-D3(BJ) single points on 4 structures in the DFT code, with a search for lower electronic states, 2 runs (179 atoms): 1,527 to 1,677 s each on 16 vCPUs (Intel Xeon).", "HSE06-D3(BJ) single point, with a search for lower electronic states, 2 runs (174 atoms): 235 to 354 s each on 16 vCPUs (Intel Xeon).", "ωB97M-V single point, with a search for lower electronic states, 2 runs (174 atoms): 615 to 998 s each on 16 vCPUs (AMD EPYC, Intel Xeon).", "ωB97M-V single point of a molecule in the DFT code, with a search for lower electronic states (35 atoms): 160 s on 16 vCPUs (AMD EPYC).", "ωB97M-V single point of a molecule in the DFT code, with a search for lower electronic states (5 atoms): 70 s on 8 vCPUs (Intel Xeon).", "ωB97M-V single point, with a search for lower electronic states (144 atoms): 22 s on one H200.", "ωB97M-V single points on 4 structures in the DFT code, with a search for lower electronic states (179 atoms): 1,986 s on 16 vCPUs (AMD EPYC).", "r²SCAN+rVV10 force constants by finite differences in the DFT code, 24 runs (35 to 179 atoms): 351 to 3,324 s each on 16 vCPUs (AMD EPYC, Intel Xeon).", "r²SCAN+rVV10 force constants by finite differences in the DFT code (5 atoms): 158 s on 8 vCPUs (Intel Xeon)."]}